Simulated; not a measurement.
{"formula": "La2YRhAl3Si2", "space_group": "Amm2", "property": "surface energy and work function", "of": {"face": "(0 1 0)", "termination": "La, with Si at 0.65 Å beneath it as cut"}, "method": {"name": "r²SCAN on a slab", "program": "dft", "known_error": "In our r²SCAN tests, work functions were 0.2 eV too low on average and up to 0.7 (37 faces of 16 crystals), and five elements' mean surface energies within 21% of measurement; compounds' are untested."}, "notes": ["The surface stress is rough: in our test on one face of a metal, it went from 0.8 to 1.9 N/m with the mesh and the thickness.", "The slab is bare and stoichiometric. A learned potential (PET-OMat) chose its cut and starting positions, from which r²SCAN relaxed it. A reconstruction may have been missed, and no other thickness was tried."], "values": {"surface_energy_J_per_m2": 1.03, "work_function_eV": 2.53, "tensile_surface_stress_averaged_over_directions_N_per_m": 1.1, "outer_atoms_move_out_from_slab_middle_A": {"La": -0.1}}, "structure": {"cell": {"a": 4.332, "b": 12.531, "c": 7.045}, "sites": [["La", "4d", 0, 0.207, 0], ["Y", "2a", 0, 0, 0.3823], ["Rh", "2a", 0, 0, 0.7911], ["Al", "2b", 0.5, 0, 0.0246], ["Al", "4e", 0.5, 0.1071, 0.6721], ["Si", "4e", 0.5, 0.1555, 0.2975]], "relaxed_in": "r²SCAN", "starting_structure": "a calculated one from the Open Quantum Materials Database", "slab": {"atoms": 27, "thickness_A": 18.8, "surface_cell": {"a": 4.33, "b": 7.04, "gamma": 90.0}}}, "ground_state": {"method": "r²SCAN", "program": "dft", "energy_above_hull_meV_per_atom": 43, "magnetic_order": "none"}, "notes_on_the_results": {"notes": ["The cut breaks 13.1 La–Al (3.40 Å), 13.1 La–Si (3.11 Å), 6.6 Al–Si (3.10 Å), 6.6 La–La (3.68 Å) and 6.6 La–Y (3.76 Å) bonds per nm², for the two new faces together."]}, "run_times": {"this_property": ["The learned potential PET-OMat, first guess at the structure, which DFT may not use (9 atoms): 8 s on 4 vCPUs (Intel Xeon).", "The learned potential PET-OMat, screening and relaxations of candidate slabs, 3 runs (at most 112 atoms): from 49 s (1 face) to 3.6 min (12 faces) on 16 vCPUs, summing to 5.3 min.", "r²SCAN relaxation in a fixed cell, 4 runs (cell with vacuum): from 43 s (27 atoms, 54 k-points, 6 steps) to 2.1 min (54 atoms, 30 k-points, 6 steps) on 16 vCPUs, summing to 4.7 min.", "r²SCAN single point, 8 runs: from 20 s (9 atoms, 1,144 k-points) to 84 s (54 atoms, 56 k-points, cell with vacuum) on 16 vCPUs (AMD EPYC), summing to 4.7 min.", "Together these used 3.9 vCPU-hours.", "These runs were for 4 cuts of its faces together."]}}